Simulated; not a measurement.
{"formula": "BaPdBi", "space_group": "P-6m2", "property": "Bader charges", "method": {"name": "r²SCAN+rVV10, with Bader's analysis of the density", "program": "our DFT code", "known_error": "In our tests on over 100 crystals, our DFT code's and VASP's mean charges of an element differed by 0.01 e in the median, and by about 0.3 e at most, in perchlorates, where our DFT code's match a calculation with all the electrons."}, "notes": ["A Bader charge is not an oxidation state: in a salt it's usually smaller, and in an alloy it also counts how the atoms share the space.", "Our own script averages the atoms' charges, and gives any maximum of the density on a bond between two like atoms of a non-metal or metalloid to those atoms.", "Electrons between the atoms, as in an electride, count as an atom's unless the density has a maximum there.", "The values leave out spin–orbit coupling."], "values": {"mean_charges_e": {"Ba": 1.31, "Pd": -0.73, "Bi": -0.57}, "mean_basin_volumes_Å3": {"Ba": 28.6, "Pd": 28.6, "Bi": 36.1}}, "structure": {"cell": {"a": 4.711, "c": 4.855}, "sites": [["Ba", "1a", 0, 0, 0], ["Pd", "1d", "1/3", "2/3", 0.5], ["Bi", "1f", "2/3", "1/3", 0.5]], "relaxed_in": "r²SCAN+rVV10", "starting_structure": "a calculated one, made by putting other elements into a structure from the Materials Project or the Crystallography Open Database and relaxing it with the learned potential PET-OMat"}, "ground_state": {"method": "r²SCAN+rVV10", "program": "our DFT code", "energy_above_hull_meV_per_atom": 0, "magnetic_order": "none"}, "run_times": {"this_property": ["Our DFT code, r²SCAN+rVV10 single point with Bader charges (3 atoms, 14×14×14 k-mesh): 25 s on 4 vCPUs (AMD EPYC)."]}}